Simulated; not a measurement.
{"material": "TiRu on AlSb(001)", "family": "metallic compounds on III–V and II–VI semiconductors", "design": {"semiconductor": "AlSb", "face": "(001)", "contact": "TiRu"}, "name": "TiRu on AlSb(001)", "semiconductor": "AlSb", "semiconductor_face": "(001)", "contact": "TiRu", "contact_structure": "relaxed from COD 1537946", "contact_space_group": "Pm-3m", "spin": "none, so any magnetic order is left out", "terminating_element": null, "segregated_element": null, "method": "Periodic cells of alternating semiconductor and contact, each with two interfaces and its own orientation of the contact, which takes the strain. The learned potential PET-MAD chose each cell's endings and arrangement. Our DFT code then relaxed all but the semiconductor's middle in r²SCAN (PAW, 480 eV). A barrier joins r²SCAN's Fermi level to the bulk's HSE06 band edges through the electrostatic potential in that middle, with spin–orbit coupling in the valence edge. It and the interface energy are means of the cell's two interfaces. The interface energy is against the bulk semiconductor and the strained contact, whose strain energy is the learned potential's, at the chemical potentials given, which are in the middle of any range that is left free, and against the pure element for any added atoms. That with no reservoir has each cell at the potentials that favour it least, of those that the two crystals allow. A relaxation has settled once its forces are under 0.12 eV/Å and the next step promises under 0.03 eV, or once they are under 0.35 eV/Å and two steps have gained under 0.03 eV.", "check_against_measurements": {"summary": "This method failed its comparison with measurements on such contacts. Against 47 published barriers of cleanly laid contacts on III–V crystals, nearly all pure metals and two on an antimony-covered face, it was 0.30 eV off (root mean square), and 0.19 eV too low on average. The difference between two contacts on one crystal was 0.22 eV off, which is worse than the 0.17 eV of predicting none, though the difference between two semiconductors under one metal did beat that. These compounds, the ordered alloys and interface energies are unchecked. So these values are this method's, and aren't known to be a real contact's.", "properties": {}}, "notes": ["with one cell, the barrier is that of the arrangement found, and another search could give a different one", "every interface is clean and at 0 K; the search lets the outer 3 to 4 Å of each crystal mix, which for a reactive metal can take up most or all of the contact, as that may be only 11 Å thick", "the search is short and can miss the lowest arrangement, and the barriers have no image lowering or band bending", "the k-mesh is shifted to leave out the zone's centre, so states at a band's very edge aren't sampled; a negative barrier means that the Fermi level lies in the band, and its size is rough", "VASP supplied the band edges' small steps from the k-mesh to the true extrema, and the spin–orbit shift"], "electron_barrier_eV": 1.02, "hole_barrier_eV": 0.55, "hse06_band_gap_eV": 1.57, "interface_energy_J_per_m2": 0.58, "interface_energy_with_no_reservoir_J_per_m2": 1.4, "values_are": "means over the cells", "cells_without_a_result": 0, "barrier_standard_error_eV": 0.14, "barrier_standard_error_is": "from the 0.14 eV by which such a contact's cells usually scatter", "chemical_potentials_against_the_elements_eV": {"Al": -0.27, "Sb": -0.27, "Ti": -0.85, "Ru": -0.85}, "cells": [{"contact_face": "(100)", "contact_strains_percent": [0.8, 0.8], "area_angstrom2": 38.2, "formula": "Al16Ru20Sb14Ti16", "electron_barrier_eV": 1.02, "hole_barrier_eV": 0.55, "interface_energy_J_per_m2": 0.58, "k_mesh": [4, 4, 1], "largest_force_eV_per_angstrom": 0.07, "relaxation_settled": true, "thickest_mixed_layer_angstrom": 0.0, "contact_atoms": 36, "contact_atoms_over_3.6_angstrom_from_the_semiconductors": 20, "structure_from_the_learned_potential": {"lattice_angstrom": [[4.37, 4.37, 0.0], [-4.37, 4.37, 0.0], [-2.416, -1.966, 35.805]], "species": ["Ru", "Ru", "Ru", "Ru", "Ti", "Ti", "Ti", "Ti", "Ru", "Ru", "Ru", "Ru", "Al", "Al", "Al", "Sb", "Sb", "Sb", "Al", "Al", "Sb", "Sb", "Al", "Al", "Sb", "Sb", "Al", "Al", "Sb", "Sb", "Al", "Al", "Sb", "Sb", "Al", "Al", "Sb", "Sb", "Sb", "Al", "Al", "Al", "Ru", "Ru", "Ru", "Ru", "Ti", "Ti", "Ti", "Ti", "Ru", "Ru", "Ru", "Ru", "Ti", "Ti", "Ti", "Ti", "Ru", "Ru", "Ru", "Ru", "Ti", "Ti", "Ti", "Ti"], "cartesian_positions_angstrom": [[0.223, 4.366, -14.064], [-1.963, 2.179, -14.052], [-4.149, 4.366, -14.044], [-1.963, 6.552, -14.053], [0.219, 6.555, -12.474], [0.22, 2.181, -12.472], [-1.963, 4.368, -12.518], [2.408, 4.368, -12.451], [0.228, 4.372, -11.063], [-1.971, 2.179, -11.009], [-4.152, 4.372, -10.97], [-1.972, 6.564, -11.01], [0.203, 6.516, -9.572], [0.206, 2.234, -9.571], [-1.946, 4.374, -9.75], [2.428, 4.374, -9.284], [-0.005, 2.869, -6.884], [-0.003, 5.876, -6.881], [-2.185, 2.185, -5.408], [2.185, 2.185, -5.408], [-2.185, 4.37, -3.863], [2.185, 4.37, -3.863], [0.0, 0.0, -2.318], [0.0, 4.37, -2.318], [0.0, 2.185, -0.772], [0.0, 6.555, -0.772], [2.185, 6.555, 0.772], [2.185, 2.185, 0.772], [-2.185, 4.37, 2.318], [2.185, 4.37, 2.318], [0.0, 0.0, 3.863], [0.0, 4.37, 3.863], [0.0, 2.185, 5.408], [0.0, 6.555, 5.408], [-2.195, 2.164, 6.982], [2.193, 2.165, 6.984], [1.506, 4.346, 8.452], [-1.508, 4.344, 8.453], [-0.008, 6.786, 10.855], [2.134, 4.565, 11.14], [-2.148, 4.565, 11.138], [-0.008, 2.411, 11.323], [-0.008, 0.206, 12.548], [2.185, 2.387, 12.584], [-2.2, 2.388, 12.586], [-0.008, 4.586, 12.635], [-0.009, 6.768, 14.02], [-2.196, 4.577, 14.038], [2.178, 4.577, 14.04], [-0.009, 2.394, 14.088], [-0.008, 0.207, 15.618], [2.178, 2.393, 15.626], [-2.194, 2.393, 15.627], [-0.008, 4.579, 15.637], [-0.01, 2.396, 17.158], [-2.194, 4.58, 17.146], [2.175, 4.581, 17.147], [-0.009, 6.765, 17.141], [-0.009, 4.581, 18.691], [2.176, 2.396, 18.691], [-2.194, 2.396, 18.687], [-0.009, 0.211, 18.687], [-0.01, 2.399, 20.234], [-2.194, 4.582, 20.225], [2.175, 4.584, 20.226], [-0.009, 6.768, 20.218]]}, "structure_relaxed_in_r2scan": {"lattice_angstrom": [[4.37, 4.37, 0.0], [-4.37, 4.37, 0.0], [-2.424, -1.973, 35.736]], "species": ["Ru", "Ru", "Ru", "Ru", "Ti", "Ti", "Ti", "Ti", "Ru", "Ru", "Ru", "Ru", "Al", "Al", "Al", "Sb", "Sb", "Sb", "Al", "Al", "Sb", "Sb", "Al", "Al", "Sb", "Sb", "Al", "Al", "Sb", "Sb", "Al", "Al", "Sb", "Sb", "Al", "Al", "Sb", "Sb", "Sb", "Al", "Al", "Al", "Ru", "Ru", "Ru", "Ru", "Ti", "Ti", "Ti", "Ti", "Ru", "Ru", "Ru", "Ru", "Ti", "Ti", "Ti", "Ti", "Ru", "Ru", "Ru", "Ru", "Ti", "Ti", "Ti", "Ti"], "cartesian_positions_angstrom": [[0.234, 4.371, -14.05], [-1.952, 2.183, -14.041], [-4.14, 4.371, -14.035], [-1.952, 6.558, -14.042], [0.229, 6.556, -12.48], [0.229, 2.185, -12.48], [-1.952, 4.371, -12.517], [2.429, 4.371, -12.466], [0.258, 4.37, -11.035], [-1.958, 2.163, -10.988], [-4.144, 4.37, -10.949], [-1.958, 6.579, -10.989], [0.218, 6.507, -9.564], [0.22, 2.233, -9.564], [-1.931, 4.372, -9.738], [2.431, 4.371, -9.22], [-0.006, 2.867, -6.88], [-0.007, 5.873, -6.881], [-2.185, 2.185, -5.408], [2.185, 2.185, -5.408], [-2.185, 4.37, -3.863], [2.185, 4.37, -3.863], [0.0, 0.0, -2.318], [0.0, 4.37, -2.318], [0.0, 2.185, -0.772], [0.0, 6.555, -0.772], [2.185, 6.555, 0.772], [2.185, 2.185, 0.772], [-2.185, 4.37, 2.318], [2.185, 4.37, 2.318], [0.0, 0.0, 3.863], [0.0, 4.37, 3.863], [0.0, 2.185, 5.408], [0.0, 6.555, 5.408], [-2.196, 2.157, 6.976], [2.195, 2.157, 6.976], [1.499, 4.336, 8.45], [-1.506, 4.336, 8.451], [-0.006, 6.781, 10.794], [2.131, 4.57, 11.137], [-2.143, 4.572, 11.137], [-0.005, 2.42, 11.313], [-0.006, 0.208, 12.524], [2.202, 2.394, 12.564], [-2.214, 2.394, 12.563], [-0.006, 4.61, 12.61], [-0.006, 6.78, 14.042], [-2.192, 4.581, 14.055], [2.18, 4.582, 14.055], [-0.006, 2.4, 14.093], [-0.006, 0.211, 15.611], [2.181, 2.399, 15.618], [-2.194, 2.399, 15.617], [-0.006, 4.585, 15.626], [-0.006, 2.399, 17.135], [-2.192, 4.583, 17.124], [2.178, 4.584, 17.124], [-0.006, 6.766, 17.114], [-0.007, 4.583, 18.658], [2.179, 2.398, 18.658], [-2.191, 2.398, 18.654], [-0.007, 0.214, 18.654], [-0.009, 2.398, 20.198], [-2.192, 4.583, 20.188], [2.178, 4.583, 20.188], [-0.006, 6.769, 20.177]]}}], "notes_on_the_results": {"notes": ["the search could add or remove atoms at the chemical potentials given, as if from a reservoir, and the interface energy includes what that gained; had the two crystals been their only source, with pure elements left over, the same cells would give 1.40 J/m², or less if those elements reacted in turn"]}, "run_times": ["structure search with the learned potential PET-MAD (66 atoms): 352 s on 16 vCPUs (Intel Xeon).", "r²SCAN relaxation in our DFT code (66 atoms): 48 s on 16 vCPUs (AMD EPYC).", "r²SCAN single point in our DFT code (66 atoms): 121 s on 16 vCPUs (AMD EPYC)."]}